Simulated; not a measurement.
{"formula": "TlFeF6", "space_group": "P-31c", "property": "magnetic ground state among collinear orders", "method": {"name": "r²SCAN+U (U = 2.5 eV on Fe)", "program": "dft", "known_error": "On oxides and halides with a U in our tests, it told rightly whether a magnet has a net moment or is an antiferromagnet in 158 of 184, missed measured ordered moments by 0.3 μB on average, and gave an order to 10 of 11 that really have none. Its competing phases and elements may have used any of our builds. Put on one zero, their energies agreed within 0.13 meV per atom in nine of ten, but about one magnetic run in fifty ended in another state."}, "notes": ["The moments are spins alone, and a site's is that within a sphere whose radius is about 0.4 of its atom's shortest bond.", "The values with spin–orbit coupling rest on a further run, with no atom moved and the spins started along c. All the others leave it out.", "In our tests on five chlorides and bromides, the gap in r²SCAN with a U was up to 1.5 eV too narrow. We have tested no fluoride, whose gap may be several eV too narrow.", "The nearest spins form triangles, whose three spins can't all be opposed. So a non-collinear order, which this search leaves out, may be lower."], "caution": "Some of these results are doubtful; see the notes after them.", "values": {"magnetic_order": "antiferromagnetic", "kind_of_order_is_decided_in_this_method": true, "net_moment_μB_per_formula_unit": 0.0, "site_moments_μB": {"Fe": [4.09, -4.09], "F": [0.08, -0.08]}, "with_spin_orbit": {"sizes_of_spin_moments_μB": {"Fe": 4.09}}, "without_it_on_the_same_k_points": {"sizes_of_spin_moments_μB": {"Fe": 4.09}}, "list_of_orders": [{"order": "the ground state's order (spins opposed in 2/3 of the Fe–Fe pairs at 5.11 Å and 2/3 at 5.68 Å)", "energy_meV_per_magnetic_atom": -7.2}, {"order": "spins opposed in none of the Fe–Fe pairs at 5.11 Å and all at 5.68 Å", "energy_meV_per_magnetic_atom": -6.1}, {"order": "spins opposed in 2/3 of the Fe–Fe pairs at 5.11 Å and half at 5.68 Å", "energy_meV_per_magnetic_atom": -5.8}, {"order": "spins opposed in 2/3 of the Fe–Fe pairs at 5.11 Å and 1/3 at 5.68 Å", "energy_meV_per_magnetic_atom": -4.4}, {"order": "parallel spins", "energy_meV_per_magnetic_atom": 0}]}, "structure": {"cell": {"a": 5.115, "c": 9.698}, "sites": [["Tl", "2b", 0, 0, 0], ["Fe", "2c", "1/3", "2/3", 0.25], ["F", "12i", 0.0304, 0.3564, 0.1326]], "relaxed_in": "r²SCAN+U (U = 2.5 eV on Fe)", "starting_structure": "a calculated one from the Alexandria database"}, "ground_state": {"method": "r²SCAN+U", "program": "dft", "energy_above_hull_meV_per_atom": 29}, "notes_on_the_results": {"notes": ["By their coarse meshes of k-points, the list's energies can be several meV off.", "Spins are opposed in 2/3 of the Fe–Fe pairs at 5.11 Å and in 2/3 at 5.68 Å. The spins form alternating (110) layers, 2.6 Å apart.", "This is the lowest state found from seven collinear starts. The list's distances and energies, per Fe, are from rougher runs with fewer k-points, on the structure relaxed from parallel spins. With the full k-points, and relaxed only where that promised a gain, this state lies 7.2 meV per Fe below parallel spins. Relaxing this order promised next to no gain, so its structure is the one to which the parallel start relaxed. The list leaves out further states, from −3.1 up."]}}